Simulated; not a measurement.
{"formula": "As2Te3", "space_group": "C2/m", "property": "point defect", "of": {"defect": "interstitial H"}, "method": {"name": "HSE06 supercell at one k-point, with the atoms relaxed from where r²SCAN+rVV10 left them after a search in PBEsol, and corrected for its size, with r²SCAN+rVV10's changes of energy in a larger supercell of 100 atoms", "program": "VASP 6.6.1, with our DFT code for the band gap and the permittivities, and pydefect 0.10.1 for the correction", "known_error": "Hydrogen's levels were 0.09 eV from measured ones on average in eight semiconductors; those tests had no larger supercell and no relaxation in the hybrid."}, "notes": ["Charges from +1 to −1 were calculated, in a supercell of 50 atoms whose images lie 10.0 Å apart. There, at one mean-value k-point, away from Γ, VASP relaxed 30 defect structures with PBEsol, and then, with r²SCAN+rVV10, the best at each charge that the defect held. A relaxation stops, often at its first step in the second functional, once it is predicted to gain under 4 meV more in the first or 8 meV in the second, and that gain is counted. One that runs out of steps may have up to 50 meV left. The size correction (after Kumagai and Oba) uses a static permittivity of 21 to 137 by axis.", "Only its likeliest places were calculated, so a lower one may have been missed. Only the nearest neighbours are listed, so longer bonds may be left out.", "The remaining notes are on the crystal's structure and ground state.", "Without spin–orbit coupling, a narrow gap in r²SCAN+rVV10 of a compound of Sb, Te, Hg or Tl can be too wide as well as too narrow.", "With spin–orbit coupling a gap in r²SCAN+rVV10 is usually too narrow, so it needn't be nearer the real one than the gap without."], "caution": "Some of these results are doubtful; see the notes after them.", "values": {"host_band_gap_eV": 0.74, "stable_charges": [1, -1], "transition_levels": [{"charges": "+1/-1", "above_valence_band_eV": 0.4, "below_conduction_band_eV": 0.34}]}, "structure": {"cell": {"a": 14.624, "b": 4.022, "c": 9.994, "beta": 94.77}, "sites": [["As", "4i", 0.1179, 0, 0.4386], ["As", "4i", 0.295, 0, 0.8586], ["Te", "4i", 0.1284, 0, 0.9681], ["Te", "4i", 0.2787, 0, 0.336], ["Te", "4i", 0.465, 0, 0.712]], "relaxed_in": "r²SCAN+rVV10", "starting_structure": "a measured one from the Crystallography Open Database"}, "ground_state": {"method": "r²SCAN+rVV10", "program": "our DFT code", "energy_above_hull_meV_per_atom": 0, "magnetic_order": "none"}, "notes_on_the_results": {"notes": ["VASP then relaxed the perfect cell and three of the defect's structures in HSE06, on the same lattice but without dispersion forces. The perfect cell's atoms moved by up to 0.05 Å, which gained 0.10 eV, and the defect's structures were given the same moves beforehand. The valence-band top is the perfect cell's highest level, moved by r²SCAN's step from its k-point to the true top. The gap of 0.74 eV is HSE06's by our DFT code on r²SCAN's structure, less the 0.02 eV by which relaxing narrowed it at the cell's k-point. These values leave out spin–orbit coupling, which narrows the ground state's gap by 0.14 eV.", "With r²SCAN+rVV10, VASP also relaxed the states that are stable or nearly so in a larger supercell, of 100 atoms whose images lie 14.6 Å apart, and corrected them likewise. That changed their energies by +0.47 eV at +1, +0.16 eV at 0 and +0.38 eV at −1. HSE06 wasn't run in that cell, and its energies at those charges are given the same changes.", "As the Fermi level rises through the gap, the defect's charge goes from +1 to −1. (+1/−1) lies 0.40 eV above the valence-band top and 0.34 eV below the conduction-band bottom. It takes more than one electron at once (negative U), and there the charge 0 lies 0.29 eV higher.", "Counting from the valence-band top, the study from r²SCAN+rVV10's energies, in HSE06's gap of 0.76 eV on r²SCAN's structure, has (+1/−1) at 0.39 eV.", "At a charge of +1, it has 2 Te at 1.92 Å. At a charge of −1, it has 1 As at 1.54 Å.", "The defect's own relaxation in HSE06 gained 0.03 eV at +1, 0.04 eV at 0 and 0.05 eV at −1.", "From H₂ gas at 1000 K and 1 bar, whatever else that would form, H⁺ costs 1.30 eV with the Fermi level at the valence-band top.", "At a charge of 0 and −1 at least one starting structure didn't settle, or rearranged the whole cell, and is left out."]}, "run_times": {"this_property": ["Our DFT code, r²SCAN single point, 2 runs (10 atoms): 6 s (40 k-points) and 16 s (120 k-points) on 4 vCPUs.", "Our DFT code, r²SCAN single point with band energies, 2 runs (10 atoms, 96 k-points): 3 s (bands at 26 k-points) and 3 s (bands at 141 k-points) on one H100 GPU.", "Our DFT code, r²SCAN single point with band energies, 2 runs (10 atoms, 96 k-points): 7 s (bands at 86 k-points) and 7 s (bands at 70 k-points) on 16 vCPUs (AMD EPYC).", "Our DFT code, r²SCAN single point with band energies (10 atoms, 81 k-points, bands at 4 k-points): 10 s on 4 vCPUs (Intel Xeon 6975P-C).", "Our DFT code, HSE06 single point with band energies (10 atoms, 60 k-points, bands at 12 k-points): 4.5 min on 16 vCPUs (AMD EPYC).", "Our DFT code, r²SCAN DFPT Γ-point phonons, permittivity and Born charges with their ground state (10 atoms, 120 k-points, 1,120-point k-mesh for the density and further k-points of its own for the field's response): 12 s on one H100 GPU.", "pydefect, finite-size charge corrections, 32 runs: 2 to 3 s each on 4 vCPUs (AMD EPYC), summing to 73 s.", "Its runs, timed or not, include those on the perfect crystal, and the semilocal search for the defect's structures."]}}